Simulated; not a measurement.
{"formula": "NiCrSe2", "space_group": "P2_1/c", "property": "orbital make-up of the electronic states", "method": {"name": "r²SCAN+rVV10, with Löwdin's projections of the states", "program": "our DFT code", "known_error": "In our tests on 61 crystals, our DFT code and VASP agreed within 0.05 eV on a centre and 1 point on a share nine times in ten, but another choice of orbitals often changes a share by 10 to 60% of itself, and typically moves a centre by 0.1 eV, or by 0.3 for an early metal's d and 0.7 for a metal's p."}, "notes": ["Our DFT code projects the states on free atoms' orbitals, made orthogonal by Löwdin's method, and our own script averages over energy, so counts and shares are approximate.", "A shell's centre is the mean energy of the middle 80% of its filled states, over all its element's atoms, and its marks are the means around their 10% and 90% points. Its count includes its share of the bonds, so a formally empty shell has one too.", "Energies are from the Fermi level, and states are counted down to −12 eV, or −17 for Cr 3d and Se 4p. A shell may have gaps between its marks, so its centre is a mean and needn't be a level. Weight in a distant band can pull a mark far out, and the centre too.", "Densities of states are of both spins, and are converged to about 5%, except beside narrow peaks and in dips. Those at the Fermi level are averaged over about 0.1 eV, so beside a steep edge they take in its tail.", "The rest of the states lies in shells that aren't named, such as most elements' outer s, or in no orbital, as between the atoms. Most metals' empty p shells aren't projected on, so their neighbours' counts and shares take in part of that weight.", "These states are calculated without spin–orbit coupling, which would split Se 4p.", "The remaining notes are on the crystal's structure and ground state.", "r²SCAN+rVV10 can give a metal moments that are too large, or that the real one lacks, and can choose the wrong order."], "caution": "The crystal's structure or ground state is in some doubt; see the notes after the results.", "values": {"filled_shells": {"Ni 3d": {"electrons_per_atom": 8.8, "centre_eV": -2.12, "lower_mark_eV": -4.2, "upper_mark_eV": -0.6}, "Cr 3d": {"electrons_per_atom": 4.9, "centre_eV": -2.22, "lower_mark_eV": -5.0, "upper_mark_eV": -0.6}, "Se 4p": {"electrons_per_atom": 4.5, "centre_eV": -3.76, "lower_mark_eV": -5.8, "upper_mark_eV": -1.0}}, "states_at_the_fermi_level_per_eV_per_atom": 0.16, "mean_states_per_eV_per_atom_in_ranges_from_the_fermi_level": {"−1.5 to 0 eV": 1.04, "−0.3 to 0 eV": 0.47, "0 to 0.3 eV": 0.45, "0 to 1.5 eV": 0.38}, "shares_at_the_fermi_level_percent": {"Ni 3d": 41, "Se 4p": 28, "Cr 3d": 26, "the rest": 5}, "states_at_the_fermi_level_per_eV_per_atom_of_its_element": {"Ni 3d": 0.26, "Cr 3d": 0.16, "Se 4p": 0.088}}, "structure": {"cell": {"a": 7.36, "b": 6.107, "c": 7.746, "beta": 119.26}, "sites": [["Ni", "4e", 0.141, 0.1362, 0.0662], ["Cr", "4e", 0.034, 0.5343, 0.8207], ["Se", "4e", 0.2033, 0.7482, 0.1445], ["Se", "4e", 0.3088, 0.2483, 0.3948]], "relaxed_in": "r²SCAN+rVV10", "starting_structure": "a calculated one from the Alexandria database"}, "ground_state": {"method": "r²SCAN+rVV10", "program": "our DFT code", "energy_above_hull_meV_per_atom": 153, "magnetic_order": "antiferromagnetic"}, "notes_on_the_results": {"notes": ["Within 1.5 eV of the Fermi level the density of states, per eV and atom and averaged over about 0.1 eV, is highest (1.58) at −0.75 eV. It stays above half of that from −2.58 to −0.33 eV, which reaches beyond those 1.5 eV. Within 1.5 eV of the Fermi level it is lowest (0.16) at the Fermi level.", "The remaining notes are on the crystal's structure and ground state.", "The ground state's bands, in r²SCAN+rVV10, touch or overlap only slightly, and that functional can close a real gap."]}, "run_times": {"this_property": ["Our DFT code, r²SCAN+rVV10 single point with density of states (32 atoms, 60 k-points, 495-point k-mesh for the density of states, spin-polarised): 6.2 min on 16 vCPUs (Intel Xeon)."]}}